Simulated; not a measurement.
{"formula": "C10H17N3O4", "space_group": "P2_1", "property": "orbital make-up of the electronic states", "method": {"name": "r²SCAN+rVV10, with Löwdin's projections of the states", "program": "our DFT code", "known_error": "In our tests on 61 crystals, our DFT code and VASP agreed within 0.05 eV on a centre and 1 point on a share nine times in ten, but another choice of orbitals often changes a share by 10 to 60% of itself, and typically moves a centre by 0.1 eV, or by 0.3 for an early metal's d and 0.7 for a metal's p."}, "notes": ["Our DFT code projects the states on free atoms' orbitals, made orthogonal by Löwdin's method, and our own script averages over energy, so counts and shares are approximate.", "A shell's centre is the mean energy of the middle 80% of its filled states, over all its element's atoms, and its marks are the means around their 10% and 90% points. Its count includes its share of the bonds, so a formally empty shell has one too.", "What a shell has below the lowest energy that is counted, as in the 2s bands of N, O and F, is left out, so its count can be short.", "Energies are from the valence-band top, and states are counted down to −12 eV. A shell may have gaps between its marks, so its centre is a mean and needn't be a level. Weight in a distant band can pull a mark far out, and the centre too.", "The shares of the highest filled and the lowest empty state are means over any states that are degenerate with them. Those within 0.3 eV can differ, since a flatter band nearby can outweigh that state.", "The rest of the states lies in shells that aren't named, such as most elements' outer s, or in no orbital, as between the atoms.", "The remaining notes are on the crystal's structure and ground state.", "In a crystal of molecules, the gap in r²SCAN+rVV10 was typically 35 to 45% narrower than by G₀W₀ in our tests."], "structure": {"cell": {"a": 6.429, "b": 8.681, "c": 10.091, "beta": 104.01}, "sites": [["C", "2a", 0.0311, 0, 0.4547], ["C", "2a", 0.0803, 0.0381, 0.0288], ["C", "2a", 0.0953, 0.1802, 0.1245], ["C", "2a", 0.187, 0.4408, 0.5306], ["C", "2a", 0.1409, 0.1292, 0.273], ["C", "2a", 0.2403, 0.535, 0.7588], ["C", "2a", 0.1911, 0.8687, 0.4599], ["C", "2a", 0.2167, 0.0799, 0.9296], ["C", "2a", 0.3079, 0.4047, 0.677], ["C", "2a", 0.3578, 0.21, -0.001], ["H", "2a", 0.0526, 0.7485, 0.9018], ["H", "2a", 0.0851, 0.5148, 0.0233], ["H", "2a", 0.1465, 0.9369, 0.0891], ["H", "2a", 0.0989, 0.0864, 0.5318], ["H", "2a", 0.1716, 0.3417, 0.4628], ["H", "2a", 0.1189, 0.1244, 0.8327], ["H", "2a", 0.2669, 0.5329, 0.4884], ["H", "2a", 0.2448, 0.5024, 0.8636], ["H", "2a", 0.2552, 0.2945, 0.709], ["H", "2a", 0.3411, 0.6365, 0.7599], ["H", "2a", 0.3341, 0.3615, 0.1546], ["H", "2a", 0.3129, 0.9839, 0.9084], ["H", "2a", 0.3198, 0.637, 0.2876], ["H", "2a", 0.384, 0.951, 0.6381], ["H", "2a", 0.4808, 0.4014, 0.6898], ["H", "2a", 0.4213, 0.6457, 0.1632], ["H", "2a", 0.458, 0.7742, 0.5865], ["O", "2a", 0.166, 0.7748, 0.3647], ["O", "2a", 0.3239, 0.1375, 0.3483], ["O", "2a", 0.3911, 0.5738, 0.2316], ["O", "2a", 0.4809, 0.7604, 0.0325], ["N", "2a", -0.0199, 0.0688, 0.3184], ["N", "2a", 0.2761, 0.2652, 0.1001], ["N", "2a", 0.3456, 0.8591, 0.5745]], "relaxed_in": "r²SCAN+rVV10", "starting_structure": "a measured one from the Crystallography Open Database"}, "values": {"filled_shells": {"C 2p": {"electrons_per_atom": 2.6, "centre_eV": -4.83, "lower_mark_eV": -8.8, "upper_mark_eV": -2.2}, "H 1s": {"electrons_per_atom": 0.6, "centre_eV": -5.44, "lower_mark_eV": -9.7, "upper_mark_eV": -2.1}, "O 2p": {"electrons_per_atom": 4.8, "centre_eV": -2.98, "lower_mark_eV": -6.9, "upper_mark_eV": -0.5}, "N 2p": {"electrons_per_atom": 3.8, "centre_eV": -4.96, "lower_mark_eV": -9.7, "upper_mark_eV": -0.5}}, "shares_within_0.3_eV_of_the_valence_band_top_percent": {"O 2p": 43, "N 2p": 32, "C 2p": 14, "H 1s": 8, "the rest": 3}, "shares_within_0.3_eV_of_the_conduction_band_bottom_percent": {"C 2p": 51, "O 2p": 18, "N 2p": 13, "H 1s": 8, "the rest": 10}, "shares_of_the_highest_filled_state_percent": {"O 2p": 49, "N 2p": 25, "C 2p": 15, "H 1s": 7, "the rest": 4}, "shares_of_the_lowest_empty_state_percent": {"C 2p": 54, "O 2p": 18, "N 2p": 12, "H 1s": 5, "the rest": 11}}, "ground_state": {"method": "r²SCAN+rVV10", "program": "our DFT code", "energy_above_hull_meV_per_atom": 117, "magnetic_order": "none"}, "notes_on_the_results": {"notes": ["The remaining notes are on the crystal's structure and ground state.", "Its volume ends 8% smaller than in the measured structure from which it began. The calculation leaves out thermal and zero-point expansion."]}, "run_times": {"this_property": ["Our DFT code, r²SCAN+rVV10 single point with density of states (68 atoms, 36 k-points, 378-point k-mesh for the density of states): 1.9 min on 16 vCPUs (AMD EPYC)."]}}